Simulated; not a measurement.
{"formula": "LaAu3", "space_group": "Fm-3m", "property": "relaxed structure and formation energy", "method": {"name": "r²SCAN", "program": "our DFT code", "known_error": "On alloys and other crystals with few anions or none in our tests, it missed measured formation enthalpies by 0.05 eV per atom and volumes by 1.5% on average. Its competing phases and elements may have used any of our builds. Put on one zero, their energies agreed within 0.13 meV per atom in nine of ten, but about one magnetic run in fifty ended in another state."}, "notes": ["A learned potential took the relaxation's first steps, and DFT finished it. No distortion of lower symmetry was looked for, except any that an order of spins or orbitals brings, so the crystal may be unstable against one.", "The values with spin–orbit coupling rest on a further run, with no atom moved. All the others leave it out. In our tests on six compounds, our DFT code and VASP differed by 0.01 eV per atom on average in the coupling's effect on the formation energy.", "The hull is built from a list of measured and predicted phases of these elements, in the same method. Most of those were relaxed by a learned potential and then loosely by DFT, which in a few left the potential's cell as it was.", "In our tests the cohesive energies of 22 transition metals missed by 0.4 eV per atom on average, and a compound carries its elements' errors in proportion.", "The states at the Fermi level are averaged over about 0.1 eV.", "A label such as Au1 counts that element's sites, in the structure's order.", "The formation energy is relative to double hcp La and fcc Au.", "The relaxed crystal is itself among the listed phases, one from the Materials Project."], "values": {"formation_energy_eV_per_atom": -0.705, "energy_above_hull_meV_per_atom": 69, "cohesive_energy_eV_per_atom": 4.25, "band_gap_eV": 0.0, "states_at_fermi_level_per_eV_per_atom": 0.25, "unenhanced_sommerfeld_coefficient_mJ_per_K2_per_mol_of_atoms": 0.59, "density_g_per_cm3": 13.53, "volume_Å3_per_atom": 22.39, "magnetic_order": "none", "formation_energy_with_spin_orbit_eV_per_atom": -0.682, "band_gap_with_spin_orbit_eV": 0.0, "states_at_fermi_level_with_spin_orbit_per_eV_per_atom": 0.27, "dimensions_of_bonding": 3, "is_polar": false, "nearest_neighbours_Å": {"Au–Au": 3.08, "La–Au": 3.08}, "neighbours": {"La": "14 Au (8 at 3.08 and 6 at 3.55 Å)", "Au1": "8 Au at 3.08 Å and 6 La at 3.55 Å", "Au2": "10 Au (4 at 3.08 and 6 at 3.55 Å) and 4 La at 3.08 Å"}, "lowest_mixture_of_other_formulas": [{"formula": "La14Au51", "space_group": "P-6", "share_of_atoms": 0.707, "formation_energy_eV_per_atom": -0.712, "structure_is_from": "the Materials Project"}, {"formula": "LaAu2", "space_group": "Imma", "share_of_atoms": 0.293, "formation_energy_eV_per_atom": -0.883, "structure_is_from": "the Materials Project"}], "energy_above_that_mixture_meV_per_atom": 57}, "structure": {"cell": {"a": 7.102}, "sites": [["La", "4a", 0, 0, 0], ["Au", "4b", 0.5, 0.5, 0.5], ["Au", "8c", 0.25, 0.25, 0.25]], "relaxed_in": "r²SCAN", "before_relaxation": {"source": "a calculated one from the Alexandria database", "space_group": "Fm-3m", "cell": {"a": 7.144}, "sites": [["La", "4a", 0, 0, 0], ["Au", "4b", 0.5, 0.5, 0.5], ["Au", "8c", 0.25, 0.25, 0.25]]}}, "notes_on_the_results": {"notes": ["The crystal lies 69 meV per atom above another structure of this formula, one from our own calculations in space group P2_1/m. That structure has a formation energy of −0.774 eV per atom and 22.4 Å³ per atom, and is listed with 8 atoms in its primitive cell. On its own mesh of k-points, that structure's gap is zero in r²SCAN.", "No lower state came from starting with parallel spins.", "Its electrons could fill whole bands, but these overlap the next by at least 1.86 eV."]}, "run_times": {"relaxation_and_ground_state": ["The learned potential PET-MAD, first guess at the structure, which DFT may not use (4 atoms): 18 s on 4 vCPUs (AMD EPYC).", "Our DFT code, r²SCAN single point, 4 runs (4 atoms): from 4 s (7×7×7 k-mesh, light settings) to 8 s (7×7×7 k-mesh, spin-polarised, light settings) on 4 vCPUs (Intel Xeon), summing to 24 s.", "Our DFT code, r²SCAN relaxation, 2 runs (4 atoms): 11 s (432 k-points, 5 steps) and 19 s (13×13×13 k-mesh, 4 steps) on 4 vCPUs (Intel Xeon).", "Our DFT code, r²SCAN single point with band energies (4 atoms, 8×8×8 k-mesh, bands at 96 k-points): 12 s on 4 vCPUs (Intel Xeon).", "Our DFT code, r²SCAN single point with density of states (4 atoms, 12×12×12 k-mesh): 11 s on 4 vCPUs (Intel Xeon).", "Our DFT code, r²SCAN+SOC single point with density of states (4 atoms, 12×12×12 k-mesh): 8 s on 16 vCPUs (Intel Xeon).", "Together these used 8.5 vCPU-minutes."]}}